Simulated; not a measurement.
{"formula": "Ba3MgO", "space_group": "Pm-3m", "property": "surface energy and work function", "of": {"face": "(1 1 1)", "terminations": ["O, with Ba3Mg at 1.61 Å beneath it as cut", "Ba3Mg, with O at 1.61 Å beneath it as cut"]}, "method": {"name": "r²SCAN+rVV10 on a slab", "program": "dft", "known_error": "In our r²SCAN tests on four faces of Fe and Ni, work functions were 0.25 to 1.0 eV too low, and Fe's mean surface energy matched measurement; other magnets' are untested."}, "notes": ["The slab was started in the crystal's magnetic order, and no other was tried at the face.", "The surface stress is rough: in our test on one face of a metal, it went from 0.8 to 1.9 N/m with the mesh and the thickness.", "The cut breaks 11.2 Ba–Mg (3.92 to 3.96 Å) and 5.6 Ba–O (2.75 to 2.80 Å) bonds per nm², for the two new faces together.", "The slab's two sides differ, so its energy and stress are their means, and any pair of numbers is in the order of the terminations.", "The slab is bare and stoichiometric. A learned potential (PET-OMat) chose its cut and starting positions, from which r²SCAN+rVV10 relaxed it, with its middle held. A reconstruction may have been missed, and no other thickness was tried."], "caution": "Some of these results are doubtful; see the notes after them.", "structure": {"cell": {"a": 5.569}, "sites": [["Ba", "3c", 0, 0.5, 0.5], ["Mg", "1a", 0, 0, 0], ["O", "1b", 0.5, 0.5, 0.5]], "relaxed_in": "r²SCAN+rVV10", "starting_structure": "a calculated one from the Alexandria database", "slab": {"atoms": 40, "thickness_A": 12.9, "surface_cell": {"a": 7.93, "b": 13.55, "gamma": 90.0}}}, "values": {"mean_surface_energy_J_per_m2": 0.6, "work_function_eV": [2.79, 2.82], "mean_tensile_surface_stress_averaged_over_directions_N_per_m": -0.4, "outer_atoms_move_out_from_slab_middle_A": [{"O": -1.02}, {"Ba": {"least": -0.05, "greatest": 0.06}, "Mg": -0.16}]}, "ground_state": {"method": "r²SCAN+rVV10", "program": "dft", "energy_above_hull_meV_per_atom": 51, "magnetic_order": "antiferromagnetic"}, "notes_on_the_results": {"notes": ["Relaxing moves O atoms by up to 1.0 Å, so the values are of a face that has rearranged, and may no longer end as it was cut.", "Another cut of this face gives 0.57 J/m².", "The remaining notes are on the crystal's structure and ground state.", "Only some starts reach its moments, and DFT often gives such a metal moments that the real one lacks, so this one's may not be real.", "In its magnetic order, a distortion strains the crystal by up to 1.4%, which is averaged out in the structure that is given."]}, "run_times": {"this_property": ["The learned potential PET-OMat, first guess at the structure, which DFT may not use (10 atoms): 14 s on 4 vCPUs (AMD EPYC).", "The learned potential PET-OMat, screening and relaxations of candidate slabs, 3 runs (at most 96 atoms): from 58 s (1 face) to 4.1 min (7 faces) on 16 vCPUs (AMD EPYC), summing to 6.0 min.", "r²SCAN+rVV10 relaxation in a fixed cell, 5 runs (spin-polarised, cell with vacuum): from 35 s (10 atoms, 49 k-points, 4 steps) to 5.9 min (40 atoms, 15 k-points, 7 steps) on 16 vCPUs (AMD EPYC), summing to 19 min.", "r²SCAN+rVV10 single point, 8 runs (spin-polarised): from 24 s (10 atoms, 600 k-points) to 8.9 min (40 atoms, 28 k-points, cell with vacuum) on 16 vCPUs (AMD EPYC), summing to 24 min.", "Together these used 13 vCPU-hours.", "These runs were for 5 cuts of its faces together."]}}